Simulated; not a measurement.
{"formula": "K2GaI5", "space_group": "I4mm", "property": "spin–orbit splittings at the band edges", "method": {"name": "r²SCAN with spin–orbit coupling", "program": "dft", "known_error": "In our tests on 11 semiconductors with no atom heavier than tellurium, r²SCAN's split-off energies were typically 5% under the measured ones (in Carrier and Wei, arXiv:cond-mat/0403409), while its gaps are usually too narrow, and its spin splittings have had only one test against measurement (Sakano et al., arXiv:1205.3005)."}, "notes": ["The bands, and so the gap, were made self-consistent with spin–orbit coupling, with no atom moved.", "Coordinates of k are in the reciprocal axes of the conventional cell.", "The remaining notes are on the crystal's structure and ground state.", "The gap of a halide in r²SCAN+rVV10 is typically 25 to 35% too narrow, by our tests.", "With spin–orbit coupling a gap in r²SCAN+rVV10 is usually too narrow, so it needn't be nearer the real one than the gap without."], "values": {"r²SCAN_gap_without_the_coupling_eV": 1.59, "r²SCAN_gap_with_the_coupling_eV": 1.46, "valence_top_at": "near k = (0.27, 0, 0)", "conduction_bottom_at": "Γ", "valence_spin_splitting_meV": 140, "conduction_spin_splitting_meV": 0, "conduction_spin_splitting_coefficient_α_eV_Å": 0.16}, "structure": {"cell": {"a": 8.545, "c": 9.414}, "sites": [["K", "4b", 0, 0.5, 0], ["Ga", "2a", 0, 0, 0.1971], ["I", "2a", 0, 0, 0.9257], ["I", "8c", 0.2221, 0.2221, 0.2569]], "relaxed_in": "r²SCAN+rVV10", "starting_structure": "a guess, made by putting other elements into a known structure and scaling its cell"}, "ground_state": {"method": "r²SCAN+rVV10", "program": "dft", "energy_above_hull_meV_per_atom": 130, "magnetic_order": "none"}, "notes_on_the_results": {"notes": ["Without the coupling, neither edge is a threefold level that lies clear of the other bands, so no split-off energy is given.", "Spins at the valence edge: the band's two branches lie 136 meV apart. The edge lies 0.199 Å⁻¹ from Γ, where time reversal makes them meet, and 88 meV higher than the band there. The mean of the two branches is higher at the edge too, and without the coupling the edge already lies 0.25 Å⁻¹ from Γ. So it has been moved by something besides the splitting, and no linear coefficient describes it. Close to Γ the band's branches part by 2αk, with α of 0.64 eV Å across [0 0 1] and next to nothing along it, which doesn't count as the edge's.", "Spins at the conduction edge: the band's two branches lie within 1 meV of each other. Near Γ they part by 2αk, with a linear coefficient α of 0.16 eV Å across [0 0 1] and next to nothing along it. The spins circle round the point at right angles to k, in Rashba's pattern. Their component along any one axis makes up at most 50% of their squared length, with each direction of k weighted by its splitting squared. Rashba's pattern makes up 100% of the spins' squared length, with the same weights."]}, "run_times": {"this_property": ["r²SCAN single point, 2 runs (8 atoms): 4 s (3×3×3 k-mesh) and 22 s (5×5×5 k-mesh) on 4 vCPUs.", "r²SCAN single point with band energies, 3 runs (8 atoms, 3×3×3 k-mesh): from 9 s (bands at 16 k-points) to 17 s (bands at 15 k-points) on 4 vCPUs, summing to 38 s.", "r²SCAN+SOC single point with band energies (8 atoms, 3×3×3 k-mesh, with a search for the band edges over many further k-points): 35 s on 16 vCPUs (Intel Xeon).", "Together these used 14 vCPU-minutes."]}}